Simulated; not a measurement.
{"material": "Pm-3m HoHg(111) on R-3m Bi(0001)", "family": "joints between two conductors", "design": {"substrate": "Bi", "film": "HoHg", "fit": 1}, "method": "One abrupt interface between two stoichiometric slabs in vacuum, at 0 K, with the film strained to the substrate. Indices are on the axes of each space group's standard setting. Each crystal was relaxed beforehand in r²SCAN+rVV10 in VASP. The learned potential PET-MAD ranked its faces and endings, and with D3 chose the arrangement, and but for magnetic metals and some other magnets set the film's thinning and inner displacements and each slab's far face, which DFT holds as they are. r²SCAN+rVV10 in our DFT code (PAW, 480 eV, dipole correction) relaxed up to 6 Å on each side of the interface, and the same atoms of each slab alone, for up to three pairs of endings. The values are those of the pair with the highest work of separation less the cost of its two cuts, which is the potential's less what the bare slabs gain in DFT.", "check_against_measurements": {"summary": "The works were compared with published values for 30 pairs. The 6 pairs of solid elements, whose values rest on estimated surface energies, were 0.27 J/m² off (root mean square), but the 24 of a metal on a carbide, nitride or boride, mostly measured as liquid drops and then raised by 28% (the median by which the solid metals' calculated surface energies exceed their liquids' measured surface tensions), were 1.3 J/m² too high on average, and their differences hardly beat predicting none (1.15 against 1.26 J/m²). The work functions of 41 faces, nearly all of elements, were 0.31 eV off, and 0.11 eV too low on average. Works between other compounds, and the distance, are unchecked. About a fifth of the library was added after this comparison: most of its magnets, ordered alloys and semimetals, every crystal of over 24 atoms, and those with Pr, Nd or a noble gas.", "properties": {"work of separation": {"bar": "missed, with an error in a change of 1.18 J/m², against a bar of 0.45 and 1.44 for predicting no change", "least_change_taken_as_resolved": "1.45 J/m²"}, "contact potential": {"bar": "missed, with an error in a change of 0.41 eV, against a bar of 0.30 and 0.82 for predicting no change", "least_change_taken_as_resolved": "0.45 eV"}}}, "known_limit": "Where our DFT code holds a lanthanide's 4f shell in the core, it uses pslibrary's PAW files with an added f projector. That projector was set by agreement with VASP, so a repeat in VASP isn't wholly independent.", "warnings": ["The 4f electrons of Ho are held in the core, as for a trivalent atom, by pslibrary's PAW files with an added f projector that was set by agreement with VASP.", "Nothing tests how far the two crystals would react in time, or whether this interface could be grown. Other faces, endings or oxygen contents can give very different values."], "caution": "Some of these results are doubtful; see the notes after them.", "substrate": {"formula": "Bi", "space_group": "R-3m", "lattice_lengths_A": [4.524, 4.524, 12.052], "face": "(0001)", "cells_in_the_ending": 1, "outer_planes_before_relaxing": "Bi, Bi at 1.6 Å", "bare_work_function_eV": 4.11}, "film": {"formula": "HoHg", "space_group": "Pm-3m", "lattice_lengths_A": [3.66, 3.66, 3.66], "face": "(111)", "cells_in_the_ending": 1, "outer_planes_before_relaxing": "Ho, Hg at 1.1 Å, Ho at 2.1 Å", "on_the_relaxed_bare_face": "each element's outermost atom lies at a depth of 0.0 Å for Ho and 0.7 Å for Hg", "note": "The lattice lengths are the unstrained crystal's, and the bare levels the strained film's.", "bare_work_function_eV": 2.85}, "fit": "3 cells of HoHg(111) on 4 of Bi(0001), with [11-2] along [1-210], in 70.9 Å² and 60 atoms; the film is strained by +0.9% and +0.9% in the plane and −0.4% along its normal", "values": {"work_of_separation_J_per_m2": 1.79, "shortest_distance_across_A": 3.06, "contact_potential_eV": -1.27}, "standard_errors": {}, "definitions": {"work_of_separation_J_per_m2": "The energy to part the interface into two relaxed slabs, with the film still strained.", "shortest_distance_across_A": "The shortest distance between an atom of the substrate and one of the film.", "contact_potential_eV": "The film's work function less the substrate's, on the bare faces that join."}, "search": ["the learned potential PET-MAD, with D3's dispersion, relaxed 32 placings of 2 pairs of endings, and has a work of separation of 1.85 J/m² for this one", "Bi ends, before relaxing and in one cell of its face, in Bi, Bi at 1.6 Å", "HoHg ends, before relaxing and in one cell of its face, in Ho, Hg at 1.1 Å, Ho at 2.1 Å", "the potential has no spin, and was given Y in place of Ho"], "other_endings": ["in the same DFT with HoHg ending in Hg, Ho at 1.1 Å, Hg at 2.1 Å, which ranks 0.71 J/m² behind: contact potential −0.22 eV and work of separation 1.13 J/m², with a bare work function of 3.89 eV for HoHg and Hg–Bi nearest across (its joined cell's furthest atom, of Bi, moved 2.49 Å; less sure, for a rearranged joined cell)"], "bonding": "shortest distance across 3.06 Å (Ho–Bi, the film's atom first); contacts within 1.17 times their covalent radii and 0.7 Å of both atoms' shortest: Ho–Bi 26.8 per nm² at 3.06–3.56 Å, Hg–Bi 1.4 per nm² at 3.22 Å", "structure": {"cell_A": [[9.047, 0.0, 0.0], [-4.524, 7.835, 0.0], [0.0, 0.0, 38.4]], "symbols": "Bi Bi Bi Bi Bi Bi Bi Bi Bi Bi Bi Bi Bi Bi Bi Bi Bi Bi Bi Bi Bi Bi Bi Bi Hg Ho Hg Ho Hg Ho Hg Ho Hg Ho Hg Ho Hg Ho Hg Ho Hg Ho Hg Ho Hg Ho Hg Ho Hg Ho Hg Ho Hg Ho Hg Ho Hg Ho Hg Ho", "substrate_atoms": 24, "positions_from_the_learned_potential_A": [[-0.01, 2.62, 7.59], [2.25, 3.92, 9.19], [2.26, 1.3, 11.73], [0.0, 2.59, 13.38], [-0.25, 7.46, 15.76], [2.9, 1.47, 18.28], [-2.27, 6.53, 7.59], [4.52, 0.01, 9.19], [-0.0, 5.22, 11.73], [-2.27, 6.52, 13.29], [1.38, 4.93, 16.2], [-0.78, 4.36, 18.34], [4.52, 2.62, 7.59], [6.78, 3.92, 9.19], [6.78, 1.3, 11.73], [4.54, 2.63, 13.34], [0.23, 0.19, 15.86], [6.61, 1.34, 16.65], [2.26, 6.53, 7.59], [9.04, 0.01, 9.19], [4.52, 5.22, 11.73], [2.28, 6.53, 13.35], [6.04, 4.18, 15.9], [3.66, 6.0, 18.19], [-1.07, 3.93, 30.81], [-2.58, 6.54, 29.91], [0.44, 6.54, 28.98], [-1.08, 3.92, 27.81], [-2.58, 6.54, 26.75], [0.43, 6.54, 25.69], [-1.07, 3.93, 24.64], [-2.6, 6.54, 23.54], [0.48, 6.66, 22.4], [-0.99, 4.07, 21.46], [-2.64, 6.56, 20.36], [0.68, 7.1, 18.92], [3.45, 6.54, 30.81], [6.47, 1.31, 29.91], [0.44, 1.31, 28.98], [3.45, 6.53, 27.81], [6.47, 1.32, 26.75], [0.43, 1.32, 25.69], [3.45, 6.54, 24.64], [6.47, 1.31, 23.7], [0.31, 1.31, 22.41], [3.49, 6.39, 21.4], [6.49, 1.32, 20.78], [-0.09, 1.25, 18.96], [3.45, 1.31, 30.81], [1.94, 3.92, 29.91], [4.96, 3.93, 28.98], [3.45, 1.31, 27.81], [1.94, 3.93, 26.75], [4.96, 3.93, 25.69], [3.45, 1.32, 24.64], [1.94, 3.93, 23.55], [5.01, 3.82, 22.42], [3.31, 1.31, 21.44], [1.95, 3.88, 20.37], [5.24, 3.41, 18.93]], "relaxed_positions_A": [[-0.01, 2.62, 7.59], [2.25, 3.92, 9.19], [2.26, 1.3, 11.73], [-0.03, 2.59, 13.41], [-0.34, 7.46, 15.81], [2.92, 1.65, 18.3], [-2.27, 6.53, 7.59], [4.52, 0.01, 9.19], [-0.0, 5.22, 11.73], [-2.27, 6.52, 13.29], [1.31, 4.96, 16.14], [-0.67, 4.26, 18.37], [4.52, 2.62, 7.59], [6.78, 3.92, 9.19], [6.78, 1.3, 11.73], [4.52, 2.64, 13.38], [0.19, 0.15, 15.95], [6.57, 1.32, 16.7], [2.26, 6.53, 7.59], [9.04, 0.01, 9.19], [4.52, 5.22, 11.73], [2.27, 6.54, 13.36], [6.3, 4.18, 15.91], [3.6, 5.98, 18.17], [-1.07, 3.94, 30.66], [-2.57, 6.55, 29.76], [0.44, 6.56, 28.83], [-1.07, 3.94, 27.65], [-2.58, 6.56, 26.59], [0.44, 6.56, 25.53], [-1.07, 3.95, 24.48], [-2.61, 6.54, 23.46], [0.43, 6.7, 22.38], [-0.97, 4.06, 21.41], [-2.63, 6.57, 20.41], [0.62, 7.1, 18.9], [3.46, 6.56, 30.66], [6.47, 1.33, 29.76], [0.44, 1.33, 28.83], [3.45, 6.55, 27.65], [6.47, 1.34, 26.59], [0.44, 1.33, 25.53], [3.46, 6.56, 24.48], [6.47, 1.34, 23.58], [0.33, 1.32, 22.34], [3.44, 6.41, 21.34], [6.5, 1.33, 20.67], [-0.02, 1.2, 19.0], [3.46, 1.33, 30.66], [1.95, 3.94, 29.76], [4.97, 3.94, 28.83], [3.45, 1.33, 27.65], [1.95, 3.95, 26.59], [4.96, 3.95, 25.53], [3.46, 1.33, 24.48], [1.94, 3.91, 23.5], [5.05, 3.88, 22.3], [3.34, 1.33, 21.39], [1.98, 3.86, 20.44], [5.29, 3.48, 18.94]], "largest_force_eV_per_A": 0.061}, "notes_on_the_results": {"warnings": ["Bi has few states at its Fermi level, which its faces, strain or doping can therefore move, and it's calculated without spin–orbit coupling.", "The joined cell has rearranged, moving an atom of Bi in Bi by 1.6 Å, and another search could end elsewhere.", "In the joined cell, through much of the slab of Bi, some distances between neighbours have changed by about 0.5 Å beyond any strain, so it may no longer have the structure that is named."]}, "run_times": ["structure search with the learned potential PET-MAD and D3 (60 atoms): 123 s on 16 vCPUs (AMD EPYC).", "r²SCAN+rVV10 relaxation of a slab in our DFT code, 5 runs (24 to 60 atoms): 35 to 97 s each on 16 vCPUs (AMD EPYC, Intel Xeon).", "r²SCAN+rVV10 single point of a slab in our DFT code, 2 runs (60 atoms): 240 to 272 s each on 60 vCPUs (Intel Xeon).", "r²SCAN+rVV10 single point of a slab in our DFT code, 3 runs (24 to 36 atoms): 57 to 201 s each on 16 vCPUs (AMD EPYC, Intel Xeon)."]}